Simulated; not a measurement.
{"material": "amorphous Ga₀.₇La₀.₃O₁.₅ on GaN", "family": "amorphous insulators on GaN and silicon carbide", "design": {"channel": "GaN", "host": "Ga", "guest": "La", "share": 0.3, "nitrogen": 0}, "what": "one periodic stack of amorphous Ga₀.₇La₀.₃O₁.₅ and GaN(0001), with two interfaces", "formula": "Ga152La14H18N120O78", "method": "Quenched from the melt with the learned potential PET-MAD, and partly relaxed in r²SCAN with the channel's inner planes held. The barriers use this stack's line-up, HSE06 edges for the channel, and dielectric-dependent PBE0 edges for the vibrating glass. The channel is two mirrored halves, whose backs are capped with hydrogen and face each other across a gap.", "check_against_measurements": {"summary": "Barriers for holes were compared with 18 photoemission values from three groups, mostly of simple oxides on GaN. A change of insulator within one group's values was 0.63 eV off, against 1.03 eV for predicting no change, but among the metal oxides alone it was hardly better than predicting no change. Barriers for electrons failed the same check (1.6 eV off, no better than no change), and oxynitrides, the interface's own dipole and the other properties are unchecked.", "properties": {"barrier for holes": {"bar": "missed, with an error in a change of 0.63 eV, where 0.5 was allowed and predicting no change gives 1.03", "least_change_taken_as_resolved": "0.65 eV"}}, "failed": {"barrier for electrons": "an error in a change of 1.63 eV, against a bar of 0.50 and 1.60 for predicting no change"}}, "known_limit": "Against 12 measured cases on GaN and SiC, ten of this method's conduction edges were within about 0.8 eV, as often high as low. MgO's was about 3 eV too low, and that of an oxide of Al and Ti 1.5 eV too high. So a change in the barrier for electrons between insulators was no better than predicting none.", "caveats": ["By our own rule, a cell is partly crystallised if its cations' strongest Bragg peak is over half a perfect crystal's. Glassy ones have 0.15 to 0.4 of it, and some lie between.", "The hybrid's gaps of these glasses can miss those of real films by about 2 eV either way. Silica's is 9.9 eV against a measured 8.9 (Afanas'ev and Stesmans, 2000), and MgO's barriers on GaN are 2.3 eV for holes and 0.1 for electrons, against a measured 1.2 and 2.8 (Supardan and colleagues, 2019)."], "against_photoemission": "This very pair wasn't compared. In the check's Ga₂O₃ on GaN, the insulator's conduction edge over the channel's valence edge is 0.38 eV below one group's measured value, and the barrier for holes is within 0.1 eV of one group's measured value. This design may miss by another amount.", "quench_ps": 13.8, "partly_crystallised": false, "strongest_bragg_peak_of_the_cations": 0.396, "barriers_ev": {"electrons": 1.309, "holes": 0.603}, "r2scan_gap_at_one_k_point_ev": 2.086, "largest_force_left_ev_angstrom": 0.06, "structure_from_learned_potential": {"lattice_angstrom": [[9.567, 5.524, 0.0], [-9.567, 5.524, 0.0], [0.0, 0.0, 46.582]], "sites_fractional": [["Ga", 0.9981, 0.4998, 0.6], ["Ga", 0.1672, 0.8343, 0.6014], ["Ga", 0.0006, 0.9998, 0.6017], ["Ga", 0.1646, 0.3317, 0.6012], ["Ga", 0.3321, 0.6632, 0.5995], ["Ga", 0.3352, 0.167, 0.6029], ["Ga", 0.4993, 0.4927, 0.6021], ["Ga", 0.6647, 0.8242, 0.6016], ["Ga", 0.5041, 0.997, 0.6029], ["Ga", 0.6654, 0.3234, 0.6014], ["Ga", 0.8332, 0.6657, 0.6001], ["Ga", 0.8299, 0.1634, 0.6027], ["N", 0.1662, 0.6675, 0.5876], ["N", 0.3368, 0.9995, 0.5898], ["N", 0.1683, 0.1667, 0.5885], ["N", 0.3335, 0.4957, 0.5884], ["N", 0.5001, 0.8296, 0.5881], ["N", 0.5003, 0.3279, 0.5881], ["N", 0.665, 0.6598, 0.5875], ["N", 0.8314, 0.9955, 0.5894], ["N", 0.6666, 0.1595, 0.5873], ["N", 0.8297, 0.4956, 0.5884], ["N", 0.0005, 0.8339, 0.5878], ["N", 0.9969, 0.3313, 0.5882], ["Ga", 0.1667, 0.6673, 0.5458], ["Ga", 0.3345, 0.0005, 0.547], ["Ga", 0.1674, 0.1668, 0.5465], ["Ga", 0.3337, 0.499, 0.5462], ["Ga", 0.5005, 0.8337, 0.5463], ["Ga", 0.4999, 0.3325, 0.5464], ["Ga", 0.666, 0.6657, 0.546], ["Ga", 0.833, 0.9996, 0.5469], ["Ga", 0.6668, 0.1655, 0.5461], ["Ga", 0.8323, 0.499, 0.5462], ["Ga", 0.0003, 0.8339, 0.5461], ["Ga", 0.9992, 0.3325, 0.5463], ["N", 0.0, 0.5, 0.5328], ["N", 0.1667, 0.8333, 0.5328], ["N", 0.0, 0.0, 0.5328], ["N", 0.1667, 0.3333, 0.5328], ["N", 0.3333, 0.6667, 0.5328], ["N", 0.3333, 0.1667, 0.5328], ["N", 0.5, 0.5, 0.5328], ["N", 0.6667, 0.8333, 0.5328], ["N", 0.5, 0.0, 0.5328], ["N", 0.6667, 0.3333, 0.5328], ["N", 0.8333, 0.6667, 0.5328], ["N", 0.8333, 0.1667, 0.5328], ["Ga", 0.0, 0.5, 0.4908], ["Ga", 0.1667, 0.8333, 0.4908], ["Ga", 0.0, 0.0, 0.4908], ["Ga", 0.1667, 0.3333, 0.4908], ["Ga", 0.3333, 0.6667, 0.4908], ["Ga", 0.3333, 0.1667, 0.4908], ["Ga", 0.5, 0.5, 0.4908], ["Ga", 0.6667, 0.8333, 0.4908], ["Ga", 0.5, 0.0, 0.4908], ["Ga", 0.6667, 0.3333, 0.4908], ["Ga", 0.8333, 0.6667, 0.4908], ["Ga", 0.8333, 0.1667, 0.4908], ["N", 0.1667, 0.6667, 0.4771], ["N", 0.3333, 1.0, 0.4771], ["N", 0.1667, 0.1667, 0.4771], ["N", 0.3333, 0.5, 0.4771], ["N", 0.5, 0.8333, 0.4771], ["N", 0.5, 0.3333, 0.4771], ["N", 0.6667, 0.6667, 0.4771], ["N", 0.8333, 1.0, 0.4771], ["N", 0.6667, 0.1667, 0.4771], ["N", 0.8333, 0.5, 0.4771], ["N", 0.0, 0.8333, 0.4771], ["N", 1.0, 0.3333, 0.4771], ["Ga", 0.1667, 0.6667, 0.4351], ["Ga", 0.3333, 1.0, 0.4351], ["Ga", 0.1667, 0.1667, 0.4351], ["Ga", 0.3333, 0.5, 0.4351], ["Ga", 0.5, 0.8333, 0.4351], ["Ga", 0.5, 0.3333, 0.4351], ["Ga", 0.6667, 0.6667, 0.4351], ["Ga", 0.8333, 1.0, 0.4351], ["Ga", 0.6667, 0.1667, 0.4351], ["Ga", 0.8333, 0.5, 0.4351], ["Ga", 0.0, 0.8333, 0.4351], ["Ga", 1.0, 0.3333, 0.4351], ["N", 0.0, 0.5, 0.4213], ["N", 0.1667, 0.8333, 0.4213], ["N", 0.0, 0.0, 0.4213], ["N", 0.1667, 0.3333, 0.4213], ["N", 0.3333, 0.6667, 0.4213], ["N", 0.3333, 0.1667, 0.4213], ["N", 0.5, 0.5, 0.4213], ["N", 0.6667, 0.8333, 0.4213], ["N", 0.5, 0.0, 0.4213], ["N", 0.6667, 0.3333, 0.4213], ["N", 0.8333, 0.6667, 0.4213], ["N", 0.8333, 0.1667, 0.4213], ["Ga", 0.0, 0.5, 0.3793], ["Ga", 0.1667, 0.8333, 0.3793], ["Ga", 0.0, 0.0, 0.3793], ["Ga", 0.1667, 0.3333, 0.3793], ["Ga", 0.3333, 0.6667, 0.3793], ["Ga", 0.3333, 0.1667, 0.3793], ["Ga", 0.5, 0.5, 0.3793], ["Ga", 0.6667, 0.8333, 0.3793], ["Ga", 0.5, 0.0, 0.3793], ["Ga", 0.6667, 0.3333, 0.3793], ["Ga", 0.8333, 0.6667, 0.3793], ["Ga", 0.8333, 0.1667, 0.3793], ["N", 0.1667, 0.6667, 0.3656], ["N", 0.3333, 1.0, 0.3656], ["N", 0.1667, 0.1667, 0.3656], ["N", 0.3333, 0.5, 0.3656], ["N", 0.5, 0.8333, 0.3656], ["N", 0.5, 0.3333, 0.3656], ["N", 0.6667, 0.6667, 0.3656], ["N", 0.8333, 1.0, 0.3656], ["N", 0.6667, 0.1667, 0.3656], ["N", 0.8333, 0.5, 0.3656], ["N", 0.0, 0.8333, 0.3656], ["N", 1.0, 0.3333, 0.3656], ["H", 0.3333, 1.0, 0.3437], ["H", 0.1667, 0.1667, 0.3437], ["H", 0.3333, 0.5, 0.3437], ["H", 0.5, 0.8333, 0.3437], ["H", 0.6667, 0.6667, 0.3437], ["H", 0.6667, 0.1667, 0.3437], ["H", 0.8333, 0.5, 0.3437], ["H", 0.0, 0.8333, 0.3437], ["H", 1.0, 0.3333, 0.3437], ["Ga", 0.9997, 0.5009, 0.0007], ["Ga", 0.1664, 0.8353, 0.9997], ["Ga", 0.0014, 0.0043, 0.9993], ["Ga", 0.1658, 0.3346, 0.9998], ["Ga", 0.3288, 0.6643, 0.0022], ["Ga", 0.3306, 0.1647, 0.9992], ["Ga", 0.5051, 0.5022, 0.999], ["Ga", 0.6635, 0.8326, 0.9999], ["Ga", 0.4982, 0.9987, 0.0027], ["Ga", 0.6666, 0.3318, 0.0014], ["Ga", 0.8334, 0.6685, 0.0002], ["Ga", 0.8322, 0.1712, 1.0], ["N", 0.163, 0.668, 0.0143], ["N", 0.3308, 1.0, 0.0143], ["N", 0.1665, 0.169, 0.0136], ["N", 0.3352, 0.4986, 0.0131], ["N", 0.4976, 0.8304, 0.0149], ["N", 0.4982, 0.3315, 0.0132], ["N", 0.6679, 0.6689, 0.0139], ["N", 0.8323, 0.002, 0.0123], ["N", 0.6663, 0.1664, 0.0147], ["N", 0.8334, 0.5012, 0.014], ["N", 0.9989, 0.8366, 0.0133], ["N", 0.0008, 0.3357, 0.0142], ["Ga", 0.166, 0.6672, 0.0561], ["Ga", 0.3325, 0.0001, 0.0559], ["Ga", 0.1668, 0.167, 0.0555], ["Ga", 0.3339, 0.4993, 0.0555], ["Ga", 0.5002, 0.8328, 0.0563], ["Ga", 0.4993, 0.3329, 0.0554], ["Ga", 0.6667, 0.6668, 0.0556], ["Ga", 0.8334, 0.0003, 0.0551], ["Ga", 0.6672, 0.1669, 0.0563], ["Ga", 0.8336, 0.5004, 0.0559], ["Ga", 1.0, 0.834, 0.0554], ["Ga", 0.0004, 0.3337, 0.0559], ["N", 0.0, 0.5, 0.0695], ["N", 0.1667, 0.8333, 0.0695], ["N", 0.0, 0.0, 0.0695], ["N", 0.1667, 0.3333, 0.0695], ["N", 0.3333, 0.6667, 0.0695], ["N", 0.3333, 0.1667, 0.0695], ["N", 0.5, 0.5, 0.0695], ["N", 0.6667, 0.8333, 0.0695], ["N", 0.5, 0.0, 0.0695], ["N", 0.6667, 0.3333, 0.0695], ["N", 0.8333, 0.6667, 0.0695], ["N", 0.8333, 0.1667, 0.0695], ["Ga", 0.0, 0.5, 0.1115], ["Ga", 0.1667, 0.8333, 0.1115], ["Ga", 0.0, 0.0, 0.1115], ["Ga", 0.1667, 0.3333, 0.1115], ["Ga", 0.3333, 0.6667, 0.1115], ["Ga", 0.3333, 0.1667, 0.1115], ["Ga", 0.5, 0.5, 0.1115], ["Ga", 0.6667, 0.8333, 0.1115], ["Ga", 0.5, 0.0, 0.1115], ["Ga", 0.6667, 0.3333, 0.1115], ["Ga", 0.8333, 0.6667, 0.1115], ["Ga", 0.8333, 0.1667, 0.1115], ["N", 0.1667, 0.6667, 0.1253], ["N", 0.3333, 1.0, 0.1253], ["N", 0.1667, 0.1667, 0.1253], ["N", 0.3333, 0.5, 0.1253], ["N", 0.5, 0.8333, 0.1253], ["N", 0.5, 0.3333, 0.1253], ["N", 0.6667, 0.6667, 0.1253], ["N", 0.8333, 1.0, 0.1253], ["N", 0.6667, 0.1667, 0.1253], ["N", 0.8333, 0.5, 0.1253], ["N", 0.0, 0.8333, 0.1253], ["N", 1.0, 0.3333, 0.1253], ["Ga", 0.1667, 0.6667, 0.1673], ["Ga", 0.3333, 1.0, 0.1673], ["Ga", 0.1667, 0.1667, 0.1673], ["Ga", 0.3333, 0.5, 0.1673], ["Ga", 0.5, 0.8333, 0.1673], ["Ga", 0.5, 0.3333, 0.1673], ["Ga", 0.6667, 0.6667, 0.1673], ["Ga", 0.8333, 1.0, 0.1673], ["Ga", 0.6667, 0.1667, 0.1673], ["Ga", 0.8333, 0.5, 0.1673], ["Ga", 0.0, 0.8333, 0.1673], ["Ga", 1.0, 0.3333, 0.1673], ["N", 0.0, 0.5, 0.181], ["N", 0.1667, 0.8333, 0.181], ["N", 0.0, 0.0, 0.181], ["N", 0.1667, 0.3333, 0.181], ["N", 0.3333, 0.6667, 0.181], ["N", 0.3333, 0.1667, 0.181], ["N", 0.5, 0.5, 0.181], ["N", 0.6667, 0.8333, 0.181], ["N", 0.5, 0.0, 0.181], ["N", 0.6667, 0.3333, 0.181], ["N", 0.8333, 0.6667, 0.181], ["N", 0.8333, 0.1667, 0.181], ["Ga", 0.0, 0.5, 0.223], ["Ga", 0.1667, 0.8333, 0.223], ["Ga", 0.0, 0.0, 0.223], ["Ga", 0.1667, 0.3333, 0.223], ["Ga", 0.3333, 0.6667, 0.223], ["Ga", 0.3333, 0.1667, 0.223], ["Ga", 0.5, 0.5, 0.223], ["Ga", 0.6667, 0.8333, 0.223], ["Ga", 0.5, 0.0, 0.223], ["Ga", 0.6667, 0.3333, 0.223], ["Ga", 0.8333, 0.6667, 0.223], ["Ga", 0.8333, 0.1667, 0.223], ["N", 0.1667, 0.6667, 0.2368], ["N", 0.3333, 1.0, 0.2368], ["N", 0.1667, 0.1667, 0.2368], ["N", 0.3333, 0.5, 0.2368], ["N", 0.5, 0.8333, 0.2368], ["N", 0.5, 0.3333, 0.2368], ["N", 0.6667, 0.6667, 0.2368], ["N", 0.8333, 1.0, 0.2368], ["N", 0.6667, 0.1667, 0.2368], ["N", 0.8333, 0.5, 0.2368], ["N", 0.0, 0.8333, 0.2368], ["N", 1.0, 0.3333, 0.2368], ["H", 0.3333, 1.0, 0.2587], ["H", 0.1667, 0.1667, 0.2587], ["H", 0.3333, 0.5, 0.2587], ["H", 0.5, 0.8333, 0.2587], ["H", 0.6667, 0.6667, 0.2587], ["H", 0.6667, 0.1667, 0.2587], ["H", 0.8333, 0.5, 0.2587], ["H", 0.0, 0.8333, 0.2587], ["H", 1.0, 0.3333, 0.2587], ["O", 0.796, 0.2704, 0.8472], ["O", 0.8286, 0.1611, 0.6426], ["Ga", 0.5705, 0.7637, 0.8502], ["O", 0.2322, 0.2991, 0.8789], ["O", 0.1449, 0.5058, 0.6931], ["La", 0.8075, 0.1327, 0.8089], ["Ga", 0.9379, 0.4574, 0.833], ["O", 0.0213, 0.3377, 0.913], ["O", 0.4749, 0.2468, 0.7755], ["O", 0.7051, 0.0714, 0.6984], ["Ga", 0.282, 0.1695, 0.8675], ["O", 0.6783, 0.6928, 0.6957], ["O", 0.8325, 0.659, 0.9601], ["O", 0.312, 0.5493, 0.9135], ["Ga", 0.4599, 0.6334, 0.7901], ["La", 0.48, 0.1134, 0.9263], ["Ga", 0.2141, 0.3145, 0.7772], ["Ga", 0.464, 0.0797, 0.7836], ["O", 0.8509, 0.2048, 0.9606], ["O", 0.0018, 0.6765, 0.6953], ["O", 0.0853, 0.6535, 0.8211], ["O", 0.4953, 0.9831, 0.9639], ["O", 0.2718, 0.7241, 0.7337], ["O", 0.1441, 0.6565, 0.9123], ["O", 0.895, 0.3847, 0.7957], ["O", 0.8602, 0.5556, 0.8506], ["Ga", 0.9889, 0.1715, 0.6577], ["O", 0.5155, 0.7051, 0.7542], ["La", 0.055, 0.76, 0.8707], ["O", 0.8701, 0.9958, 0.7429], ["La", 0.3621, 0.5581, 0.7176], ["O", 0.6738, 0.4631, 0.8044], ["La", 0.3315, 0.146, 0.725], ["O", 0.6368, 0.1062, 0.775], ["Ga", 0.6673, 0.6238, 0.6588], ["O", 0.8412, 0.6774, 0.6404], ["La", 0.908, 0.8125, 0.7199], ["O", 0.6393, 0.8223, 0.9601], ["O", 0.2857, 0.7974, 0.8619], ["La", 0.5306, 0.9125, 0.7336], ["O", 0.8447, 0.5165, 0.9187], ["Ga", 0.9993, 0.0155, 0.7721], ["O", 0.5531, 0.3762, 0.9125], ["La", 0.6661, 0.3603, 0.8708], ["Ga", 0.1712, 0.0133, 0.6588], ["Ga", 0.3309, 0.7063, 0.8938], ["O", 0.9992, 0.8433, 0.767], ["O", 0.3827, 0.4341, 0.7941], ["O", 0.3331, 0.1672, 0.6434], ["O", 0.64, 0.2663, 0.6391], ["O", 0.5049, 0.0979, 0.8736], ["Ga", 0.6441, 0.1313, 0.6666], ["O", 0.1551, 0.016, 0.8479], ["O", 0.1378, 0.3415, 0.6409], ["La", 0.7374, 0.3749, 0.7613], ["Ga", 0.4341, 0.9619, 0.8467], ["O", 0.1478, 0.8372, 0.96], ["O", 0.5116, 0.1684, 0.6883], ["O", 0.4403, 0.2803, 0.8442], ["O", 0.5284, 0.9727, 0.6422], ["Ga", 0.2413, 0.6328, 0.8361], ["O", 0.1536, 0.3381, 0.9592], ["O", 0.3869, 0.6418, 0.8595], ["O", 0.3164, 0.6648, 0.9627], ["O", 0.9073, 0.9726, 0.8067], ["Ga", 0.1634, 0.5207, 0.9371], ["La", 0.1876, 0.7719, 0.7771], ["Ga", 0.1601, 0.5091, 0.6551], ["Ga", 0.6296, 0.5184, 0.7136], ["O", 0.6319, 0.7684, 0.6401], ["O", 0.5332, 0.5011, 0.9598], ["O", 0.1437, 0.8439, 0.6414], ["O", 0.0174, 0.5346, 0.6398], ["O", 0.9512, 0.1423, 0.8557], ["O", 0.757, 0.5806, 0.7421], ["La", 0.3439, 0.3632, 0.9261], ["Ga", 0.4773, 0.8197, 0.949], ["O", 0.4442, 0.3923, 0.7181], ["O", 0.0943, 0.4587, 0.851], ["O", 0.0371, 0.2545, 0.7903], ["O", 0.1967, 0.4343, 0.752], ["O", 0.6719, 0.8171, 0.8831], ["La", 0.7264, 0.0639, 0.8833], ["Ga", 0.8756, 0.1389, 0.719], ["O", 0.025, 0.0335, 0.6414], ["O", 0.0145, 0.0278, 0.9586], ["O", 0.4683, 0.8675, 0.9116], ["O", 0.6717, 0.4641, 0.6796], ["Ga", 0.8414, 0.3495, 0.9377], ["O", 0.8848, 0.0478, 0.9139], ["Ga", 0.9943, 0.6754, 0.6568], ["O", 0.1822, 0.1457, 0.7632], ["Ga", 0.4848, 0.3538, 0.8079], ["O", 0.7159, 0.233, 0.9104], ["O", 0.3589, 0.9646, 0.8118], ["O", 0.0172, 0.172, 0.6949], ["Ga", 0.077, 0.3152, 0.875], ["O", 0.0138, 0.8334, 0.916], ["O", 0.0063, 0.5069, 0.9595], ["Ga", 0.4961, 0.8001, 0.6562], ["Ga", 0.5233, 0.306, 0.6617], ["La", 0.8185, 0.6976, 0.8098], ["O", 0.2681, 0.0995, 0.9063], ["O", 0.877, 0.2761, 0.7405], ["Ga", 0.1012, 0.6134, 0.7167], ["O", 0.008, 0.5517, 0.7514], ["O", 0.3681, 0.984, 0.7507], ["O", 0.4653, 0.776, 0.6933], ["O", 0.1422, 0.9846, 0.6966], ["Ga", 0.0065, 0.6758, 0.9381], ["Ga", 0.6804, 0.4821, 0.943], ["Ga", 0.1497, 0.992, 0.9396], ["O", 0.3191, 0.6664, 0.8], ["Ga", 0.02, 0.3917, 0.7653], ["O", 0.6819, 0.3317, 0.9616], ["Ga", 0.9852, 0.1822, 0.9411], ["Ga", 0.9835, 0.0007, 0.8443], ["O", 0.605, 0.6965, 0.8166], ["La", 0.7909, 0.8189, 0.9233], ["O", 0.5919, 0.9406, 0.839], ["O", 0.3138, 0.1469, 0.9595], ["O", 0.3253, 0.656, 0.6396], ["O", 0.887, 0.8137, 0.8531], ["O", 0.5136, 0.4684, 0.6411]]}, "structure_after_r2scan": {"lattice_angstrom": [[9.567, 5.524, 0.0], [-9.567, 5.524, 0.0], [0.0, 0.0, 46.582]], "sites_fractional": [["Ga", 0.9981, 0.5004, 0.6006], ["Ga", 0.1675, 0.8352, 0.602], ["Ga", 0.0005, 0.0009, 0.6022], ["Ga", 0.1653, 0.3331, 0.6017], ["Ga", 0.3328, 0.6645, 0.6002], ["Ga", 0.3353, 0.168, 0.6033], ["Ga", 0.4999, 0.4938, 0.6023], ["Ga", 0.6652, 0.8254, 0.6021], ["Ga", 0.5043, 0.9981, 0.6033], ["Ga", 0.6653, 0.3243, 0.6018], ["Ga", 0.8333, 0.6666, 0.6004], ["Ga", 0.83, 0.1643, 0.6031], ["N", 0.1667, 0.6684, 0.5879], ["N", 0.3368, 0.0002, 0.5899], ["N", 0.1684, 0.1679, 0.5886], ["N", 0.334, 0.497, 0.5885], ["N", 0.5006, 0.8308, 0.5883], ["N", 0.5005, 0.3287, 0.5881], ["N", 0.6653, 0.661, 0.5876], ["N", 0.8316, 0.9964, 0.5894], ["N", 0.6666, 0.1606, 0.5875], ["N", 0.83, 0.4965, 0.5886], ["N", 0.0007, 0.8349, 0.588], ["N", 0.9974, 0.3325, 0.5883], ["Ga", 0.1668, 0.6674, 0.5462], ["Ga", 0.3345, 0.0005, 0.5473], ["Ga", 0.1674, 0.167, 0.5467], ["Ga", 0.3336, 0.4992, 0.5465], ["Ga", 0.5006, 0.8338, 0.5466], ["Ga", 0.4999, 0.3325, 0.5466], ["Ga", 0.6661, 0.6659, 0.5462], ["Ga", 0.833, 0.9997, 0.5471], ["Ga", 0.6667, 0.1655, 0.5463], ["Ga", 0.8324, 0.4991, 0.5464], ["Ga", 0.0003, 0.8341, 0.5463], ["Ga", 0.9993, 0.3328, 0.5465], ["N", 0.0, 0.5, 0.5328], ["N", 0.1667, 0.8333, 0.5328], ["N", 0.0, 0.0, 0.5328], ["N", 0.1667, 0.3333, 0.5328], ["N", 0.3333, 0.6667, 0.5328], ["N", 0.3333, 0.1667, 0.5328], ["N", 0.5, 0.5, 0.5328], ["N", 0.6667, 0.8333, 0.5328], ["N", 0.5, 0.0, 0.5328], ["N", 0.6667, 0.3333, 0.5328], ["N", 0.8333, 0.6667, 0.5328], ["N", 0.8333, 0.1667, 0.5328], ["Ga", 0.0, 0.5, 0.4908], ["Ga", 0.1667, 0.8333, 0.4908], ["Ga", 0.0, 0.0, 0.4908], ["Ga", 0.1667, 0.3333, 0.4908], ["Ga", 0.3333, 0.6667, 0.4908], ["Ga", 0.3333, 0.1667, 0.4908], ["Ga", 0.5, 0.5, 0.4908], ["Ga", 0.6667, 0.8333, 0.4908], ["Ga", 0.5, 0.0, 0.4908], ["Ga", 0.6667, 0.3333, 0.4908], ["Ga", 0.8333, 0.6667, 0.4908], ["Ga", 0.8333, 0.1667, 0.4908], ["N", 0.1667, 0.6667, 0.4771], ["N", 0.3333, 1.0, 0.4771], ["N", 0.1667, 0.1667, 0.4771], ["N", 0.3333, 0.5, 0.4771], ["N", 0.5, 0.8333, 0.4771], ["N", 0.5, 0.3333, 0.4771], ["N", 0.6667, 0.6667, 0.4771], ["N", 0.8333, 1.0, 0.4771], ["N", 0.6667, 0.1667, 0.4771], ["N", 0.8333, 0.5, 0.4771], ["N", 0.0, 0.8333, 0.4771], ["N", 1.0, 0.3333, 0.4771], ["Ga", 0.1667, 0.6667, 0.4351], ["Ga", 0.3333, 1.0, 0.4351], ["Ga", 0.1667, 0.1667, 0.4351], ["Ga", 0.3333, 0.5, 0.4351], ["Ga", 0.5, 0.8333, 0.4351], ["Ga", 0.5, 0.3333, 0.4351], ["Ga", 0.6667, 0.6667, 0.4351], ["Ga", 0.8333, 1.0, 0.4351], ["Ga", 0.6667, 0.1667, 0.4351], ["Ga", 0.8333, 0.5, 0.4351], ["Ga", 0.0, 0.8333, 0.4351], ["Ga", 1.0, 0.3333, 0.4351], ["N", 0.0, 0.5, 0.4213], ["N", 0.1667, 0.8333, 0.4213], ["N", 0.0, 0.0, 0.4213], ["N", 0.1667, 0.3333, 0.4213], ["N", 0.3333, 0.6667, 0.4213], ["N", 0.3333, 0.1667, 0.4213], ["N", 0.5, 0.5, 0.4213], ["N", 0.6667, 0.8333, 0.4213], ["N", 0.5, 0.0, 0.4213], ["N", 0.6667, 0.3333, 0.4213], ["N", 0.8333, 0.6667, 0.4213], ["N", 0.8333, 0.1667, 0.4213], ["Ga", 0.0, 0.5, 0.3793], ["Ga", 0.1667, 0.8333, 0.3793], ["Ga", 0.0, 0.0, 0.3793], ["Ga", 0.1667, 0.3333, 0.3793], ["Ga", 0.3333, 0.6667, 0.3793], ["Ga", 0.3333, 0.1667, 0.3793], ["Ga", 0.5, 0.5, 0.3793], ["Ga", 0.6667, 0.8333, 0.3793], ["Ga", 0.5, 0.0, 0.3793], ["Ga", 0.6667, 0.3333, 0.3793], ["Ga", 0.8333, 0.6667, 0.3793], ["Ga", 0.8333, 0.1667, 0.3793], ["N", 0.1667, 0.6667, 0.3656], ["N", 0.3333, 1.0, 0.3656], ["N", 0.1667, 0.1667, 0.3656], ["N", 0.3333, 0.5, 0.3656], ["N", 0.5, 0.8333, 0.3656], ["N", 0.5, 0.3333, 0.3656], ["N", 0.6667, 0.6667, 0.3656], ["N", 0.8333, 1.0, 0.3656], ["N", 0.6667, 0.1667, 0.3656], ["N", 0.8333, 0.5, 0.3656], ["N", 0.0, 0.8333, 0.3656], ["N", 1.0, 0.3333, 0.3656], ["H", 0.3333, 1.0, 0.3437], ["H", 0.1667, 0.1667, 0.3437], ["H", 0.3333, 0.5, 0.3437], ["H", 0.5, 0.8333, 0.3437], ["H", 0.6667, 0.6667, 0.3437], ["H", 0.6667, 0.1667, 0.3437], ["H", 0.8333, 0.5, 0.3437], ["H", 0.0, 0.8333, 0.3437], ["H", 1.0, 0.3333, 0.3437], ["Ga", 0.001, 0.5024, 0.0006], ["Ga", 0.1673, 0.8367, 0.9998], ["Ga", 0.0022, 0.0055, 0.9993], ["Ga", 0.1668, 0.3353, 0.9996], ["Ga", 0.3301, 0.6663, 0.002], ["Ga", 0.3319, 0.1663, 0.9993], ["Ga", 0.506, 0.5035, 0.9991], ["Ga", 0.6641, 0.834, 0.9997], ["Ga", 0.4991, 0.0007, 0.0026], ["Ga", 0.6681, 0.3339, 0.0011], ["Ga", 0.8344, 0.6706, 0.0001], ["Ga", 0.8332, 0.1727, 0.9998], ["N", 0.1642, 0.6693, 0.0143], ["N", 0.3317, 0.0014, 0.0144], ["N", 0.1674, 0.1701, 0.0137], ["N", 0.3359, 0.5, 0.0131], ["N", 0.4989, 0.8323, 0.0149], ["N", 0.4998, 0.3329, 0.0134], ["N", 0.6687, 0.6705, 0.0139], ["N", 0.8331, 0.0035, 0.0124], ["N", 0.6677, 0.1683, 0.0146], ["N", 0.835, 0.5032, 0.0139], ["N", 0.9999, 0.8381, 0.0135], ["N", 0.0021, 0.3372, 0.0142], ["Ga", 0.166, 0.6673, 0.0559], ["Ga", 0.3326, 0.0002, 0.0558], ["Ga", 0.1669, 0.1672, 0.0554], ["Ga", 0.3339, 0.4994, 0.0553], ["Ga", 0.5002, 0.833, 0.0562], ["Ga", 0.4995, 0.333, 0.0553], ["Ga", 0.6669, 0.6671, 0.0555], ["Ga", 0.8334, 0.0004, 0.0549], ["Ga", 0.6673, 0.1672, 0.0561], ["Ga", 0.8339, 0.5008, 0.0557], ["Ga", 0.9999, 0.8341, 0.0553], ["Ga", 0.0006, 0.334, 0.0557], ["N", 0.0, 0.5, 0.0695], ["N", 0.1667, 0.8333, 0.0695], ["N", 0.0, 0.0, 0.0695], ["N", 0.1667, 0.3333, 0.0695], ["N", 0.3333, 0.6667, 0.0695], ["N", 0.3333, 0.1667, 0.0695], ["N", 0.5, 0.5, 0.0695], ["N", 0.6667, 0.8333, 0.0695], ["N", 0.5, 0.0, 0.0695], ["N", 0.6667, 0.3333, 0.0695], ["N", 0.8333, 0.6667, 0.0695], ["N", 0.8333, 0.1667, 0.0695], ["Ga", 0.0, 0.5, 0.1115], ["Ga", 0.1667, 0.8333, 0.1115], ["Ga", 0.0, 0.0, 0.1115], ["Ga", 0.1667, 0.3333, 0.1115], ["Ga", 0.3333, 0.6667, 0.1115], ["Ga", 0.3333, 0.1667, 0.1115], ["Ga", 0.5, 0.5, 0.1115], ["Ga", 0.6667, 0.8333, 0.1115], ["Ga", 0.5, 0.0, 0.1115], ["Ga", 0.6667, 0.3333, 0.1115], ["Ga", 0.8333, 0.6667, 0.1115], ["Ga", 0.8333, 0.1667, 0.1115], ["N", 0.1667, 0.6667, 0.1253], ["N", 0.3333, 1.0, 0.1253], ["N", 0.1667, 0.1667, 0.1253], ["N", 0.3333, 0.5, 0.1253], ["N", 0.5, 0.8333, 0.1253], ["N", 0.5, 0.3333, 0.1253], ["N", 0.6667, 0.6667, 0.1253], ["N", 0.8333, 1.0, 0.1253], ["N", 0.6667, 0.1667, 0.1253], ["N", 0.8333, 0.5, 0.1253], ["N", 0.0, 0.8333, 0.1253], ["N", 1.0, 0.3333, 0.1253], ["Ga", 0.1667, 0.6667, 0.1673], ["Ga", 0.3333, 1.0, 0.1673], ["Ga", 0.1667, 0.1667, 0.1673], ["Ga", 0.3333, 0.5, 0.1673], ["Ga", 0.5, 0.8333, 0.1673], ["Ga", 0.5, 0.3333, 0.1673], ["Ga", 0.6667, 0.6667, 0.1673], ["Ga", 0.8333, 1.0, 0.1673], ["Ga", 0.6667, 0.1667, 0.1673], ["Ga", 0.8333, 0.5, 0.1673], ["Ga", 0.0, 0.8333, 0.1673], ["Ga", 1.0, 0.3333, 0.1673], ["N", 0.0, 0.5, 0.181], ["N", 0.1667, 0.8333, 0.181], ["N", 0.0, 0.0, 0.181], ["N", 0.1667, 0.3333, 0.181], ["N", 0.3333, 0.6667, 0.181], ["N", 0.3333, 0.1667, 0.181], ["N", 0.5, 0.5, 0.181], ["N", 0.6667, 0.8333, 0.181], ["N", 0.5, 0.0, 0.181], ["N", 0.6667, 0.3333, 0.181], ["N", 0.8333, 0.6667, 0.181], ["N", 0.8333, 0.1667, 0.181], ["Ga", 0.0, 0.5, 0.223], ["Ga", 0.1667, 0.8333, 0.223], ["Ga", 0.0, 0.0, 0.223], ["Ga", 0.1667, 0.3333, 0.223], ["Ga", 0.3333, 0.6667, 0.223], ["Ga", 0.3333, 0.1667, 0.223], ["Ga", 0.5, 0.5, 0.223], ["Ga", 0.6667, 0.8333, 0.223], ["Ga", 0.5, 0.0, 0.223], ["Ga", 0.6667, 0.3333, 0.223], ["Ga", 0.8333, 0.6667, 0.223], ["Ga", 0.8333, 0.1667, 0.223], ["N", 0.1667, 0.6667, 0.2368], ["N", 0.3333, 1.0, 0.2368], ["N", 0.1667, 0.1667, 0.2368], ["N", 0.3333, 0.5, 0.2368], ["N", 0.5, 0.8333, 0.2368], ["N", 0.5, 0.3333, 0.2368], ["N", 0.6667, 0.6667, 0.2368], ["N", 0.8333, 1.0, 0.2368], ["N", 0.6667, 0.1667, 0.2368], ["N", 0.8333, 0.5, 0.2368], ["N", 0.0, 0.8333, 0.2368], ["N", 1.0, 0.3333, 0.2368], ["H", 0.3333, 1.0, 0.2587], ["H", 0.1667, 0.1667, 0.2587], ["H", 0.3333, 0.5, 0.2587], ["H", 0.5, 0.8333, 0.2587], ["H", 0.6667, 0.6667, 0.2587], ["H", 0.6667, 0.1667, 0.2587], ["H", 0.8333, 0.5, 0.2587], ["H", 0.0, 0.8333, 0.2587], ["H", 1.0, 0.3333, 0.2587], ["O", 0.7985, 0.2789, 0.8474], ["O", 0.8291, 0.1633, 0.6427], ["Ga", 0.5716, 0.7708, 0.8501], ["O", 0.2276, 0.302, 0.8798], ["O", 0.1477, 0.515, 0.6935], ["La", 0.8098, 0.1425, 0.8088], ["Ga", 0.94, 0.4673, 0.8334], ["O", 0.0216, 0.3473, 0.9135], ["O", 0.4765, 0.258, 0.7759], ["O", 0.7057, 0.08, 0.699], ["Ga", 0.2821, 0.1764, 0.8677], ["O", 0.6788, 0.6962, 0.6959], ["O", 0.8332, 0.6641, 0.9602], ["O", 0.3167, 0.5584, 0.9137], ["Ga", 0.4602, 0.6418, 0.7904], ["La", 0.4816, 0.1189, 0.926], ["Ga", 0.2161, 0.323, 0.7776], ["Ga", 0.4627, 0.0896, 0.7839], ["O", 0.8536, 0.2093, 0.9607], ["O", 0.0013, 0.6822, 0.6957], ["O", 0.0862, 0.6631, 0.8212], ["O", 0.4959, 0.9875, 0.9639], ["O", 0.2749, 0.7346, 0.734], ["O", 0.1474, 0.6657, 0.9126], ["O", 0.8972, 0.3955, 0.7961], ["O", 0.8636, 0.5654, 0.8516], ["Ga", 0.9891, 0.1752, 0.6581], ["O", 0.5174, 0.715, 0.7546], ["La", 0.058, 0.7694, 0.8705], ["O", 0.8716, 0.003, 0.7431], ["La", 0.3643, 0.5667, 0.7184], ["O", 0.6754, 0.4675, 0.8066], ["La", 0.3294, 0.1536, 0.7253], ["O", 0.6354, 0.1146, 0.7755], ["Ga", 0.6688, 0.6265, 0.6592], ["O", 0.8414, 0.6788, 0.6405], ["La", 0.9065, 0.8181, 0.7205], ["O", 0.6408, 0.8265, 0.9601], ["O", 0.2883, 0.8057, 0.8619], ["La", 0.5279, 0.9212, 0.7341], ["O", 0.8475, 0.5229, 0.9189], ["Ga", 0.0001, 0.0219, 0.7722], ["O", 0.5558, 0.3832, 0.9125], ["La", 0.6664, 0.3672, 0.87], ["Ga", 0.1713, 0.0163, 0.6592], ["Ga", 0.3338, 0.7139, 0.8934], ["O", 0.9994, 0.8498, 0.7672], ["O", 0.3838, 0.4436, 0.7949], ["O", 0.333, 0.1695, 0.6436], ["O", 0.6414, 0.2709, 0.6396], ["O", 0.5048, 0.1057, 0.8735], ["Ga", 0.6425, 0.135, 0.6671], ["O", 0.1555, 0.0237, 0.8482], ["O", 0.139, 0.3453, 0.6413], ["La", 0.7383, 0.3817, 0.7623], ["Ga", 0.4362, 0.97, 0.8464], ["O", 0.1473, 0.8409, 0.9605], ["O", 0.5102, 0.172, 0.6886], ["O", 0.4396, 0.2903, 0.8449], ["O", 0.5283, 0.9758, 0.6426], ["Ga", 0.2424, 0.6409, 0.8362], ["O", 0.1561, 0.3388, 0.9594], ["O", 0.3883, 0.6483, 0.8594], ["O", 0.3182, 0.6707, 0.9628], ["O", 0.9085, 0.9815, 0.8067], ["Ga", 0.1658, 0.5297, 0.9364], ["La", 0.1877, 0.7802, 0.7776], ["Ga", 0.1608, 0.5126, 0.6557], ["Ga", 0.6303, 0.5234, 0.7141], ["O", 0.6335, 0.772, 0.6405], ["O", 0.5337, 0.5014, 0.9603], ["O", 0.1433, 0.8465, 0.6418], ["O", 0.0175, 0.5371, 0.6403], ["O", 0.9505, 0.15, 0.8557], ["O", 0.7542, 0.5858, 0.7432], ["La", 0.3462, 0.3693, 0.9257], ["Ga", 0.479, 0.825, 0.9486], ["O", 0.4438, 0.3992, 0.7177], ["O", 0.0957, 0.4692, 0.8518], ["O", 0.042, 0.2678, 0.7915], ["O", 0.1995, 0.4432, 0.7524], ["O", 0.6685, 0.8196, 0.8835], ["La", 0.7279, 0.0712, 0.8831], ["Ga", 0.876, 0.1465, 0.7196], ["O", 0.0244, 0.0364, 0.6418], ["O", 0.0148, 0.031, 0.9589], ["O", 0.4702, 0.8758, 0.9115], ["O", 0.6731, 0.4678, 0.6802], ["Ga", 0.8465, 0.3557, 0.9371], ["O", 0.8896, 0.0557, 0.9136], ["Ga", 0.9943, 0.6779, 0.6573], ["O", 0.1822, 0.1535, 0.7636], ["Ga", 0.4856, 0.3633, 0.8084], ["O", 0.7169, 0.2389, 0.9103], ["O", 0.3589, 0.9731, 0.812], ["O", 0.0182, 0.1834, 0.6953], ["Ga", 0.0757, 0.3226, 0.8749], ["O", 0.0168, 0.8405, 0.9161], ["O", 0.0094, 0.5122, 0.9596], ["Ga", 0.498, 0.8042, 0.6567], ["Ga", 0.5249, 0.3108, 0.6623], ["La", 0.8192, 0.7037, 0.8105], ["O", 0.2697, 0.1068, 0.9065], ["O", 0.878, 0.2808, 0.7421], ["Ga", 0.104, 0.6227, 0.717], ["O", 0.0111, 0.5604, 0.7517], ["O", 0.3668, 0.9944, 0.751], ["O", 0.4694, 0.7835, 0.6937], ["O", 0.1414, 0.9914, 0.6969], ["Ga", 0.0079, 0.6818, 0.9378], ["Ga", 0.683, 0.4869, 0.9428], ["Ga", 0.1512, 0.9971, 0.9397], ["O", 0.3202, 0.6756, 0.8002], ["Ga", 0.0234, 0.4016, 0.766], ["O", 0.6861, 0.3373, 0.9616], ["Ga", 0.9882, 0.1882, 0.941], ["Ga", 0.9845, 0.0095, 0.8442], ["O", 0.6061, 0.7031, 0.8167], ["La", 0.7938, 0.8263, 0.9226], ["O", 0.594, 0.9482, 0.8391], ["O", 0.3153, 0.1496, 0.9597], ["O", 0.3266, 0.659, 0.6402], ["O", 0.8875, 0.8229, 0.8534], ["O", 0.5158, 0.4715, 0.6412]]}, "definitions": "The barrier for holes is the channel's valence edge less the insulator's, and that for electrons is the insulator's conduction edge less the channel's. By our own rule, the glass's valence edge passes over one filled level for every 20 anions, which in oxides usually puts it 0.2 to 0.7 eV under the highest, and with nitrogen can put it further. Its conduction edge passes over up to as many empty levels that are spread over fewer than ten atoms.", "run_times": ["r²SCAN and HSE06 on the channel's crystal (4 atoms): 11 s on 16 vCPUs (Intel Xeon).", "melt, quench and vibrations of the glass with PET-MAD, 6 runs (110 atoms): 2,266 to 2,457 s each on 4 vCPUs (AMD EPYC).", "r²SCAN relaxation of the glass in the DFT code, 6 runs (110 atoms): 172 to 294 s each on 16 vCPUs (AMD EPYC, Intel Xeon).", "levels of the glass in the DFT code, once with HSE06 and twice with dielectric-dependent PBE0, 6 runs (110 atoms): 344 to 837 s each on 16 vCPUs (AMD EPYC, Intel Xeon).", "melt and quench of the insulator on the channel with PET-MAD, 10 runs (292 atoms): 1,285 to 3,091 s each on 16 vCPUs (AMD EPYC).", "r²SCAN relaxation of the stack in the DFT code, 10 runs (382 atoms): 382 to 869 s each on 16 vCPUs (Intel Xeon)."]}